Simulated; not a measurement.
{"formula": "GaSe", "space_group": "P6_3/mmc", "property": "point defect", "of": {"defect": "Cl on Se's site"}, "method": {"name": "r²SCAN+rVV10 supercell at one k-point, searched from several starting structures in PBEsol, corrected for its size, and set against HSE06's band edges", "program": "VASP 6.6.1, with our DFT code for the band edges and the permittivity, and pydefect 0.10.1 for the correction", "known_error": "Twenty donors' levels were 0.15 eV from measured ones on average, but the seven deeper than 0.1 eV were 0.4 off and the worst 1.4; formation energies were 0.5 eV off for Schottky and Frenkel pairs, nearly all in halides, and a like calculation of neutral oxygen vacancies was 0.8 eV off."}, "notes": ["Charges from +1 to −1 were calculated, in a supercell of 56 atoms whose images lie 9.9 Å apart. There, at one mean-value k-point, away from Γ, VASP relaxed eight defect structures with PBEsol, and then, with r²SCAN+rVV10, the best at each charge that the defect held. A relaxation stops, often at its first step in the second functional, once it is predicted to gain under 4 meV more in the first or 8 meV in the second, and that gain is counted. One that runs out of steps may have up to 50 meV left. The size correction (after Kumagai and Oba) uses a static permittivity of 6.0 to 10.3 by axis.", "Cl₂ is taken as no richer than at 1000 K and 1 bar, and all else is at 0 K.", "Only the nearest neighbours are listed, so longer bonds may be left out.", "The remaining notes are on the crystal's structure and ground state.", "The gap in r²SCAN+rVV10 is typically 20 to 30% too narrow, by our tests."], "structure": {"cell": {"a": 3.754, "c": 16.115}, "sites": [["Ga", "4f", "1/3", "2/3", 0.1745], ["Se", "4f", "1/3", "2/3", 0.6027]], "relaxed_in": "r²SCAN+rVV10", "starting_structure": "a measured one from the Crystallography Open Database"}, "values": {"host_band_gap_eV": 1.88, "stable_charges": [1, -1], "transition_levels": [{"charges": "+1/-1", "above_valence_band_eV": 1.18, "below_conduction_band_eV": 0.7}], "formation_energy_with_fermi_level_at_valence_band_top_eV": {"+1": 0.27, "0": 1.56, "-1": 2.64}, "formation_energy_with_fermi_level_in_mid_gap_eV": 1.21, "growth_for_these_energies": {"favours_the_defect": "most", "chemical_potentials_from_elements_at_0_K_eV": {"Cl": -1.89, "Se": -1.35}, "in_equilibrium_with": ["elemental Ga", "solid GaCl₂ (structure by analogy)"]}, "capture_of_a_carrier": {"charge_before": -1, "captures": "hole", "zero_phonon_line_eV": 1.07, "relaxation_energy_eV": 0.65, "mean_phonon_energy_meV": 15, "huang_rhys_factor": 44.4, "classical_barrier_to_nonradiative_capture_eV": 0.07, "emission_peak_if_radiative_eV": null, "emission_width_at_300_K_eV": null}}, "ground_state": {"method": "r²SCAN+rVV10", "program": "our DFT code", "energy_above_hull_meV_per_atom": 0, "magnetic_order": "none"}, "notes_on_the_results": {"notes": ["Aligned by the mean electrostatic potential, HSE06's valence-band top lies 0.19 eV below r²SCAN+rVV10's, and its conduction-band bottom 0.26 eV above r²SCAN+rVV10's, whose gap is 1.44 eV with the supercell's settings. Unless it is said below, a deep level stays put while those edges move, so its depth changes by that edge's shift.", "The level (+1/−1) takes more than one electron at once (negative U), and there the charge 0 lies 0.11 eV higher.", "At a charge of +1, it has 3 Ga at 2.52 Å, where Se had 3 Ga at 2.46 Å, and lies 0.3 Å off the site. At a charge of −1, it has 2 Ga at 2.30 to 2.75 Å, where Se had 3 Ga at 2.46 Å (of which 1 Ga is now 3.13 Å away), and lies 0.8 Å off the site.", "At a charge of −1 the defect can capture a hole from the valence-band top, which frees 1.07 eV. The atoms then move, by 9.9 amu^½ Å in mass-weighted distance, and give 0.65 eV to phonons, so the emission peaks at 0.43 eV. Of that relaxation, 0.06 eV is the correction for the cell's size, mostly for the ions' polarisation beyond it. The motion and its forces are only those within the cell. By the forces that set off that motion, the phonons' mean energy is 15 meV, and so the Huang–Rhys factor is 44. That makes the band 0.23 eV wide at half its height in the cold, and 0.44 eV at 300 K. The two states' parabolas cross 0.07 eV up, which is the classical barrier to capture without light. Any error in HSE06's gap passes into these energies. This capture is at the level (0/−1), 1.07 eV above the valence-band top and 0.81 eV below the conduction-band bottom. That isn't among the levels above, since the state at a charge of 0 misses being stable by 0.11 eV where it comes nearest. In that state, with one unpaired electron and 39% of the atoms' spin on one Ga, it has 3 Ga at 2.42 to 2.88 Å, where Se had 3 Ga at 2.46 Å, and lies 0.3 Å off the site. Stiff modes rule the phonons' mean energy, so the Huang–Rhys factor is a lower bound. By these energies so much of what the capture frees goes to phonons that it would hardly give light, so its peak and width are only for information. In our tests in GaN, this method's emission peaks were 0.15 to 0.9 eV too low."]}, "run_times": {"this_property": ["Our DFT code, r²SCAN single point, 2 runs (8 atoms): 7 s (72 k-points) and 7 s (300 k-points) on 4 vCPUs (AMD EPYC).", "Our DFT code, r²SCAN single point with band energies, 3 runs (8 atoms): from 6 s (72 k-points, bands at 8 k-points) to 11 s (72 k-points, bands at 56 k-points) on 4 vCPUs (AMD EPYC), summing to 23 s.", "Our DFT code, HSE06 single point with band energies (8 atoms, 98 k-points, bands at 3 k-points): 51 s on 16 vCPUs (AMD EPYC).", "Our DFT code, r²SCAN DFPT Γ-point phonons, permittivity and Born charges with their ground state (8 atoms, 128 k-points, 432-point k-mesh for the density and further k-points of its own for the field's response): 32 s on 16 vCPUs (AMD EPYC).", "pydefect, finite-size charge corrections, 8 runs: 2 to 3 s each on 4 vCPUs (AMD EPYC), summing to 20 s.", "Its runs, timed or not, include those on the perfect crystal, and any on an element, but not those behind its hull of competing phases."]}}